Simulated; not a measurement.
{"formula": "SrSeO3", "space_group": "Pnma", "property": "surface energy and band edges", "of": {"face": "(0 1 0)", "termination": "O, with SrSeO at 1.31 Å beneath it as cut"}, "method": {"name": "r²SCAN on a slab, with HSE06 for the band edges that are marked so", "program": "dft", "known_error": "In our tests on ten faces, ionisation energies were on average 0.4 eV off in HSE06 and 0.8 in r²SCAN, and up to 1.1 and 1.7 too low (MgO), and seven faces' affinities 0.3 and 0.4 eV off on average, and up to 0.9 and 1.2; the surface energy is untested."}, "notes": ["The band edges are the crystal's own, and leave out the face's states in the gap.", "The cut parts a slightly buckled plane of atoms, and a face that ends in the whole plane can have very different values.", "The cut breaks 21.5 Sr–O (2.64 to 3.02 Å) bonds per nm², for the two new faces together.", "The slab is bare and stoichiometric. A learned potential (PET-OMat) chose its cut and starting positions, from which r²SCAN relaxed it, with its middle held. A reconstruction may have been missed.", "The remaining notes are on the crystal's structure and ground state.", "The gap in r²SCAN is typically 20 to 30% too narrow, by our tests."], "caution": "Some of these results are doubtful; see the notes after them.", "structure": {"cell": {"a": 12.519, "b": 5.475, "c": 4.467}, "sites": [["Sr", "4c", 0.1498, 0.25, 0.0279], ["Se", "4c", 0.421, 0.25, 0.9983], ["O", "4c", 0.4452, 0.25, 0.6241], ["O", "8d", 0.1647, 0.5103, 0.5331]], "relaxed_in": "r²SCAN", "starting_structure": "a calculated one from the Materials Project", "slab": {"atoms": 60, "thickness_A": 16.4, "surface_cell": {"a": 4.47, "b": 12.52, "gamma": 90.0}}}, "values": {"surface_energy_J_per_m2": 0.53, "ionisation_energy_eV": 6.71, "electron_affinity_eV": 2.31, "ionisation_energy_hse06_eV": 7.31, "electron_affinity_hse06_eV": 1.99, "gap_at_face_eV": 4.21, "filled_surface_states_above_valence_top_eV": 0.19, "tensile_surface_stress_averaged_over_directions_N_per_m": -0.5, "outer_atoms_move_out_from_slab_middle_A": {"O": -0.23}}, "ground_state": {"method": "r²SCAN", "program": "dft", "energy_above_hull_meV_per_atom": 0, "magnetic_order": "none"}, "notes_on_the_results": {"notes": ["Relaxing moves O atoms by up to 1.2 Å, so the values are of a face that has rearranged, and may no longer end as it was cut."]}, "run_times": {"this_property": ["The learned potential PET-OMat, first guess at the structure, which DFT may not use (20 atoms): 8 s on 4 vCPUs (Intel Xeon).", "The learned potential PET-OMat, screening and relaxations of candidate slabs, 3 runs (at most 128 atoms): from 2.5 min (1 face) to 12 min (13 faces) on 16 vCPUs (AMD EPYC), summing to 18 min.", "r²SCAN relaxation in a fixed cell, 6 runs (cell with vacuum): from 10 s (20 atoms, 12 k-points, 5 steps) to 95 s (120 atoms, 6 k-points, 5 steps) on 16 vCPUs (AMD EPYC), summing to 4.0 min.", "r²SCAN single point, 6 runs: from 11 s (20 atoms, 9 k-points, cell with vacuum) to 21 s (40 atoms, 3 k-points, cell with vacuum) on 4 vCPUs (AMD EPYC), summing to 85 s.", "r²SCAN single point, 6 runs (cell with vacuum): from 14 s (40 atoms, 20 k-points) to 86 s (120 atoms, 6 k-points) on 16 vCPUs, summing to 3.0 min.", "r²SCAN single point with band energies, 3 runs (cell with vacuum): from 34 s (40 atoms, 20 k-points, bands at 33 k-points) to 2.4 min (120 atoms, 6 k-points, bands at 14 k-points) on 16 vCPUs (AMD EPYC), summing to 3.8 min.", "r²SCAN single point with band energies, 2 runs (20 atoms, bands at 1 k-point): 9 s (18 k-points) and 11 s (30 k-points) on 4 vCPUs (AMD EPYC).", "HSE06 single point with band energies (20 atoms, 18 k-points, bands at 3 k-points): 16 s on 16 vCPUs (AMD EPYC).", "HSE06 single point, 3 runs (cell with vacuum): from 28 s (40 atoms, 3 k-points) to 1.8 min (80 atoms, 2 k-points) on 16 vCPUs, summing to 2.8 min.", "Together these used 8.5 vCPU-hours.", "These runs were for 3 cuts of its faces together."]}}